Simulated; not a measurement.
{"material": "amorphous Si₀.₉Be₀.₁O₁.₉ on 4H-SiC", "family": "amorphous insulators on GaN and silicon carbide", "design": {"channel": "4H-SiC", "host": "Si", "guest": "Be", "share": 0.1, "nitrogen": 0}, "what": "one periodic stack of amorphous Si₀.₉Be₀.₁O₁.₉ and 4H-SiC(0001), with two interfaces", "formula": "Be4C120H24O84Si154", "method": "Quenched from the melt with the learned potential PET-MAD, and partly relaxed in r²SCAN with the channel's inner planes held. The barriers use this stack's line-up, HSE06 edges for the channel, and dielectric-dependent PBE0 edges for the vibrating glass. The channel is two mirrored halves, whose backs are capped with hydrogen and face each other across a gap.", "check_against_measurements": {"summary": "Barriers for holes were compared with 18 photoemission values from three groups, mostly of simple oxides on GaN. A change of insulator within one group's values was 0.63 eV off, against 1.03 eV for predicting no change, but among the metal oxides alone it was hardly better than predicting no change. Barriers for electrons failed the same check (1.6 eV off, no better than no change), and oxynitrides, the interface's own dipole and the other properties are unchecked.", "properties": {"barrier for holes": {"bar": "missed, with an error in a change of 0.63 eV, where 0.5 was allowed and predicting no change gives 1.03", "least_change_taken_as_resolved": "0.65 eV"}}, "failed": {"barrier for electrons": "an error in a change of 1.63 eV, against a bar of 0.50 and 1.60 for predicting no change"}}, "known_limit": "Against 12 measured cases on GaN and SiC, ten of this method's conduction edges were within about 0.8 eV, as often high as low. MgO's was about 3 eV too low, and that of an oxide of Al and Ti 1.5 eV too high. So a change in the barrier for electrons between insulators was no better than predicting none.", "caveats": ["By our own rule, a cell is partly crystallised if its cations' strongest Bragg peak is over half a perfect crystal's. Glassy ones have 0.15 to 0.4 of it, and some lie between.", "The hybrid's gaps of these glasses can miss those of real films by about 2 eV either way. Silica's is 9.9 eV against a measured 8.9 (Afanas'ev and Stesmans, 2000), and MgO's barriers on GaN are 2.3 eV for holes and 0.1 for electrons, against a measured 1.2 and 2.8 (Supardan and colleagues, 2019)."], "against_photoemission": "This very pair wasn't compared. In the check's SiO₂ on 4H-SiC, the insulator's conduction edge over the channel's valence edge is 0.13 eV above one group's measured value, and the barrier for holes is 0.88 eV above one group's measured value. This design may miss by another amount.", "quench_ps": 13.8, "partly_crystallised": false, "strongest_bragg_peak_of_the_cations": 0.255, "barriers_ev": {"electrons": 3.04, "holes": 3.335}, "r2scan_gap_at_one_k_point_ev": 2.734, "largest_force_left_ev_angstrom": 0.049, "structure_from_learned_potential": {"lattice_angstrom": [[9.228, 5.328, 0.0], [-9.228, 5.328, 0.0], [0.0, 0.0, 46.054]], "sites_fractional": [["Si", 0.0002, 0.5057, 0.5913], ["Si", 0.1713, 0.837, 0.5942], ["Si", 0.999, 0.9984, 0.5966], ["Si", 0.1651, 0.3412, 0.5943], ["Si", 0.3329, 0.6709, 0.5934], ["Si", 0.3359, 0.1746, 0.5964], ["Si", 0.4965, 0.5052, 0.5957], ["Si", 0.6657, 0.8371, 0.5951], ["Si", 0.4992, 0.0018, 0.5948], ["Si", 0.6699, 0.34, 0.5964], ["Si", 0.8352, 0.6711, 0.5946], ["Si", 0.8398, 0.1775, 0.5956], ["C", 0.169, 0.6718, 0.5799], ["C", 0.3351, 0.007, 0.5816], ["C", 0.1655, 0.1701, 0.5835], ["C", 0.3318, 0.5043, 0.5807], ["C", 0.4999, 0.8365, 0.5807], ["C", 0.5021, 0.3392, 0.5826], ["C", 0.667, 0.6703, 0.5819], ["C", 0.8352, 0.0053, 0.5829], ["C", 0.6678, 0.1702, 0.5832], ["C", 0.8319, 0.5041, 0.5808], ["C", 0.0034, 0.8366, 0.5815], ["C", 0.0005, 0.3378, 0.5792], ["Si", 0.1674, 0.6676, 0.5395], ["Si", 0.3336, 0.0016, 0.5405], ["Si", 0.1662, 0.1668, 0.5412], ["Si", 0.3329, 0.5008, 0.54], ["Si", 0.5, 0.8337, 0.54], ["Si", 0.5006, 0.3343, 0.541], ["Si", 0.6665, 0.6671, 0.5407], ["Si", 0.8339, 0.0011, 0.541], ["Si", 0.6669, 0.1673, 0.541], ["Si", 0.8322, 0.5004, 0.54], ["Si", 0.0007, 0.834, 0.5404], ["Si", 1.0, 0.3334, 0.5394], ["C", 0.1667, 0.5, 0.5268], ["C", 0.3333, 0.8333, 0.5268], ["C", 0.1667, 1.0, 0.5268], ["C", 0.3333, 0.3333, 0.5268], ["C", 0.5, 0.6667, 0.5268], ["C", 0.5, 0.1667, 0.5268], ["C", 0.6667, 0.5, 0.5268], ["C", 0.8333, 0.8333, 0.5268], ["C", 0.6667, 1.0, 0.5268], ["C", 0.8333, 0.3333, 0.5268], ["C", 0.0, 0.6667, 0.5268], ["C", 0.0, 0.1667, 0.5268], ["Si", 0.1667, 0.5, 0.4857], ["Si", 0.3333, 0.8333, 0.4857], ["Si", 0.1667, 1.0, 0.4857], ["Si", 0.3333, 0.3333, 0.4857], ["Si", 0.5, 0.6667, 0.4857], ["Si", 0.5, 0.1667, 0.4857], ["Si", 0.6667, 0.5, 0.4857], ["Si", 0.8333, 0.8333, 0.4857], ["Si", 0.6667, 1.0, 0.4857], ["Si", 0.8333, 0.3333, 0.4857], ["Si", 0.0, 0.6667, 0.4857], ["Si", 0.0, 0.1667, 0.4857], ["C", 0.1667, 0.6667, 0.472], ["C", 0.3333, 0.0, 0.472], ["C", 0.1667, 0.1667, 0.472], ["C", 0.3333, 0.5, 0.472], ["C", 0.5, 0.8333, 0.472], ["C", 0.5, 0.3333, 0.472], ["C", 0.6667, 0.6667, 0.472], ["C", 0.8333, 0.0, 0.472], ["C", 0.6667, 0.1667, 0.472], ["C", 0.8333, 0.5, 0.472], ["C", 0.0, 0.8333, 0.472], ["C", 0.0, 0.3333, 0.472], ["Si", 0.1667, 0.6667, 0.431], ["Si", 0.3333, 0.0, 0.431], ["Si", 0.1667, 0.1667, 0.431], ["Si", 0.3333, 0.5, 0.431], ["Si", 0.5, 0.8333, 0.431], ["Si", 0.5, 0.3333, 0.431], ["Si", 0.6667, 0.6667, 0.431], ["Si", 0.8333, 0.0, 0.431], ["Si", 0.6667, 0.1667, 0.431], ["Si", 0.8333, 0.5, 0.431], ["Si", 0.0, 0.8333, 0.431], ["Si", 0.0, 0.3333, 0.431], ["C", 1.0, 0.5, 0.4175], ["C", 0.1667, 0.8333, 0.4175], ["C", 0.0, 0.0, 0.4175], ["C", 0.1667, 0.3333, 0.4175], ["C", 0.3333, 0.6667, 0.4175], ["C", 0.3333, 0.1667, 0.4175], ["C", 0.5, 0.5, 0.4175], ["C", 0.6667, 0.8333, 0.4175], ["C", 0.5, 1.0, 0.4175], ["C", 0.6667, 0.3333, 0.4175], ["C", 0.8333, 0.6667, 0.4175], ["C", 0.8333, 0.1667, 0.4175], ["Si", 1.0, 0.5, 0.3764], ["Si", 0.1667, 0.8333, 0.3764], ["Si", 0.0, 0.0, 0.3764], ["Si", 0.1667, 0.3333, 0.3764], ["Si", 0.3333, 0.6667, 0.3764], ["Si", 0.3333, 0.1667, 0.3764], ["Si", 0.5, 0.5, 0.3764], ["Si", 0.6667, 0.8333, 0.3764], ["Si", 0.5, 1.0, 0.3764], ["Si", 0.6667, 0.3333, 0.3764], ["Si", 0.8333, 0.6667, 0.3764], ["Si", 0.8333, 0.1667, 0.3764], ["C", 0.1667, 0.6667, 0.3627], ["C", 0.3333, 0.0, 0.3627], ["C", 0.1667, 0.1667, 0.3627], ["C", 0.3333, 0.5, 0.3627], ["C", 0.5, 0.8333, 0.3627], ["C", 0.5, 0.3333, 0.3627], ["C", 0.6667, 0.6667, 0.3627], ["C", 0.8333, 0.0, 0.3627], ["C", 0.6667, 0.1667, 0.3627], ["C", 0.8333, 0.5, 0.3627], ["C", 0.0, 0.8333, 0.3627], ["C", 0.0, 0.3333, 0.3627], ["H", 0.1667, 0.6667, 0.3394], ["H", 0.3333, 0.0, 0.3394], ["H", 0.1667, 0.1667, 0.3394], ["H", 0.3333, 0.5, 0.3394], ["H", 0.5, 0.8333, 0.3394], ["H", 0.5, 0.3333, 0.3394], ["H", 0.6667, 0.6667, 0.3394], ["H", 0.8333, 0.0, 0.3394], ["H", 0.6667, 0.1667, 0.3394], ["H", 0.8333, 0.5, 0.3394], ["H", 0.0, 0.8333, 0.3394], ["H", 0.0, 0.3333, 0.3394], ["Si", 0.9978, 0.4981, 0.998], ["Si", 0.1655, 0.8336, 0.0003], ["Si", 0.0018, 0.007, 0.0004], ["Si", 0.1837, 0.3343, 0.9975], ["Si", 0.3306, 0.6649, 0.0021], ["Si", 0.3346, 0.1638, 0.0012], ["Si", 0.5034, 0.5036, 0.0031], ["Si", 0.6596, 0.8295, 0.0019], ["Si", 0.4977, 0.9964, 0.9983], ["Si", 0.667, 0.3324, 0.0005], ["Si", 0.8337, 0.6754, 0.9969], ["Si", 0.833, 0.1619, 0.9977], ["C", 0.1629, 0.6645, 0.0131], ["C", 0.3344, 0.9982, 0.0136], ["C", 0.1701, 0.1674, 0.0143], ["C", 0.3346, 0.5003, 0.0151], ["C", 0.4962, 0.8337, 0.0148], ["C", 0.5006, 0.3334, 0.014], ["C", 0.6706, 0.669, 0.0147], ["C", 0.8303, 0.9978, 0.0134], ["C", 0.6675, 0.164, 0.0124], ["C", 0.834, 0.5046, 0.0118], ["C", 0.9996, 0.8367, 0.0126], ["C", 0.0054, 0.3313, 0.0099], ["Si", 0.1655, 0.6659, 0.0545], ["Si", 0.3338, 0.9995, 0.0547], ["Si", 0.1672, 0.1672, 0.0549], ["Si", 0.3327, 0.4994, 0.0554], ["Si", 0.4994, 0.834, 0.0552], ["Si", 0.5001, 0.3332, 0.055], ["Si", 0.6683, 0.6673, 0.0552], ["Si", 0.8327, 0.9999, 0.0546], ["Si", 0.6669, 0.1656, 0.0541], ["Si", 0.8337, 0.5016, 0.0538], ["Si", 0.9993, 0.8336, 0.0542], ["Si", 0.0014, 0.3329, 0.0532], ["C", 0.1667, 0.5, 0.0682], ["C", 0.3333, 0.8333, 0.0682], ["C", 0.1667, 1.0, 0.0682], ["C", 0.3333, 0.3333, 0.0682], ["C", 0.5, 0.6667, 0.0682], ["C", 0.5, 0.1667, 0.0682], ["C", 0.6667, 0.5, 0.0682], ["C", 0.8333, 0.8333, 0.0682], ["C", 0.6667, 1.0, 0.0682], ["C", 0.8333, 0.3333, 0.0682], ["C", 0.0, 0.6667, 0.0682], ["C", 0.0, 0.1667, 0.0682], ["Si", 0.1667, 0.5, 0.1093], ["Si", 0.3333, 0.8333, 0.1093], ["Si", 0.1667, 1.0, 0.1093], ["Si", 0.3333, 0.3333, 0.1093], ["Si", 0.5, 0.6667, 0.1093], ["Si", 0.5, 0.1667, 0.1093], ["Si", 0.6667, 0.5, 0.1093], ["Si", 0.8333, 0.8333, 0.1093], ["Si", 0.6667, 1.0, 0.1093], ["Si", 0.8333, 0.3333, 0.1093], ["Si", 0.0, 0.6667, 0.1093], ["Si", 0.0, 0.1667, 0.1093], ["C", 0.1667, 0.6667, 0.123], ["C", 0.3333, 0.0, 0.123], ["C", 0.1667, 0.1667, 0.123], ["C", 0.3333, 0.5, 0.123], ["C", 0.5, 0.8333, 0.123], ["C", 0.5, 0.3333, 0.123], ["C", 0.6667, 0.6667, 0.123], ["C", 0.8333, 0.0, 0.123], ["C", 0.6667, 0.1667, 0.123], ["C", 0.8333, 0.5, 0.123], ["C", 0.0, 0.8333, 0.123], ["C", 0.0, 0.3333, 0.123], ["Si", 0.1667, 0.6667, 0.164], ["Si", 0.3333, 0.0, 0.164], ["Si", 0.1667, 0.1667, 0.164], ["Si", 0.3333, 0.5, 0.164], ["Si", 0.5, 0.8333, 0.164], ["Si", 0.5, 0.3333, 0.164], ["Si", 0.6667, 0.6667, 0.164], ["Si", 0.8333, 0.0, 0.164], ["Si", 0.6667, 0.1667, 0.164], ["Si", 0.8333, 0.5, 0.164], ["Si", 0.0, 0.8333, 0.164], ["Si", 0.0, 0.3333, 0.164], ["C", 1.0, 0.5, 0.1776], ["C", 0.1667, 0.8333, 0.1776], ["C", 0.0, 0.0, 0.1776], ["C", 0.1667, 0.3333, 0.1776], ["C", 0.3333, 0.6667, 0.1776], ["C", 0.3333, 0.1667, 0.1776], ["C", 0.5, 0.5, 0.1776], ["C", 0.6667, 0.8333, 0.1776], ["C", 0.5, 1.0, 0.1776], ["C", 0.6667, 0.3333, 0.1776], ["C", 0.8333, 0.6667, 0.1776], ["C", 0.8333, 0.1667, 0.1776], ["Si", 1.0, 0.5, 0.2187], ["Si", 0.1667, 0.8333, 0.2187], ["Si", 0.0, 0.0, 0.2187], ["Si", 0.1667, 0.3333, 0.2187], ["Si", 0.3333, 0.6667, 0.2187], ["Si", 0.3333, 0.1667, 0.2187], ["Si", 0.5, 0.5, 0.2187], ["Si", 0.6667, 0.8333, 0.2187], ["Si", 0.5, 1.0, 0.2187], ["Si", 0.6667, 0.3333, 0.2187], ["Si", 0.8333, 0.6667, 0.2187], ["Si", 0.8333, 0.1667, 0.2187], ["C", 0.1667, 0.6667, 0.2324], ["C", 0.3333, 0.0, 0.2324], ["C", 0.1667, 0.1667, 0.2324], ["C", 0.3333, 0.5, 0.2324], ["C", 0.5, 0.8333, 0.2324], ["C", 0.5, 0.3333, 0.2324], ["C", 0.6667, 0.6667, 0.2324], ["C", 0.8333, 0.0, 0.2324], ["C", 0.6667, 0.1667, 0.2324], ["C", 0.8333, 0.5, 0.2324], ["C", 0.0, 0.8333, 0.2324], ["C", 0.0, 0.3333, 0.2324], ["H", 0.1667, 0.6667, 0.2556], ["H", 0.3333, 0.0, 0.2556], ["H", 0.1667, 0.1667, 0.2556], ["H", 0.3333, 0.5, 0.2556], ["H", 0.5, 0.8333, 0.2556], ["H", 0.5, 0.3333, 0.2556], ["H", 0.6667, 0.6667, 0.2556], ["H", 0.8333, 0.0, 0.2556], ["H", 0.6667, 0.1667, 0.2556], ["H", 0.8333, 0.5, 0.2556], ["H", 0.0, 0.8333, 0.2556], ["H", 0.0, 0.3333, 0.2556], ["Si", 0.1423, 0.8387, 0.9309], ["O", 0.0224, 0.8169, 0.6762], ["O", 0.2332, 0.2633, 0.676], ["Si", 0.6176, 0.097, 0.7483], ["Si", 0.1285, 0.2156, 0.8945], ["Si", 0.6471, 0.9959, 0.8087], ["O", 0.6234, 0.8023, 0.9672], ["O", 0.7874, 0.8092, 0.6735], ["O", 0.9674, 0.2627, 0.7721], ["O", 0.1194, 0.287, 0.7246], ["Si", 0.0092, 0.5306, 0.8243], ["O", 0.2472, 0.2098, 0.9149], ["O", 0.5988, 0.4928, 0.8607], ["O", 0.1512, 0.5658, 0.8051], ["O", 0.989, 0.1709, 0.9151], ["O", 0.1613, 0.8324, 0.9655], ["O", 0.3413, 0.2505, 0.8379], ["Si", 0.2451, 0.6351, 0.7759], ["O", 0.8204, 0.4844, 0.6829], ["O", 0.0269, 0.8884, 0.9222], ["Si", 0.8588, 0.8405, 0.7631], ["Si", 0.4929, 0.4094, 0.8321], ["O", 0.9879, 0.9684, 0.6321], ["Si", 0.9658, 0.1312, 0.7898], ["O", 0.7953, 0.43, 0.919], ["O", 0.3443, 0.8546, 0.6798], ["Be", 0.4811, 0.6756, 0.8115], ["Si", 0.8535, 0.787, 0.9289], ["O", 0.7425, 0.1069, 0.727], ["O", 0.6923, 0.7917, 0.7585], ["Si", 0.913, 0.8198, 0.6524], ["O", 0.5914, 0.9691, 0.7724], ["O", 0.1968, 0.903, 0.7214], ["Be", 0.5632, 0.8028, 0.7662], ["O", 0.4776, 0.976, 0.6302], ["Si", 0.3368, 0.8374, 0.645], ["O", 0.8189, 0.0526, 0.8088], ["O", 0.575, 0.1596, 0.9182], ["O", 0.0408, 0.4361, 0.675], ["O", 0.3015, 0.6537, 0.8812], ["O", 0.1012, 0.9584, 0.8265], ["Si", 0.045, 0.3583, 0.7438], ["Si", 0.1508, 0.4966, 0.8812], ["O", 0.3372, 0.6866, 0.631], ["O", 0.0068, 0.0399, 0.9656], ["O", 0.3025, 0.9405, 0.9183], ["O", 0.9237, 0.794, 0.7349], ["Be", 0.1521, 0.747, 0.7358], ["O", 0.1041, 0.1944, 0.8111], ["O", 0.2284, 0.7655, 0.7636], ["O", 0.5585, 0.838, 0.8214], ["O", 0.4867, 0.9818, 0.9627], ["O", 0.8328, 0.7011, 0.9608], ["Si", 0.3398, 0.2829, 0.9435], ["Si", 0.0865, 0.19, 0.6964], ["O", 0.9257, 0.3783, 0.7253], ["Si", 0.3614, 0.2312, 0.6658], ["O", 0.0571, 0.0348, 0.706], ["O", 0.4642, 0.5301, 0.8184], ["O", 0.4756, 0.0381, 0.7271], ["Si", 0.3501, 0.9755, 0.7028], ["Si", 0.9551, 0.797, 0.8247], ["O", 0.1524, 0.364, 0.6297], ["O", 0.6854, 0.3501, 0.6316], ["O", 0.6579, 0.2392, 0.7677], ["Si", 0.6439, 0.8164, 0.6655], ["O", 0.9306, 0.1616, 0.6832], ["Si", 0.4693, 0.9923, 0.9274], ["O", 0.6569, 0.839, 0.63], ["Si", 0.9658, 0.508, 0.9282], ["Si", 0.1674, 0.1304, 0.8356], ["O", 0.34, 0.1633, 0.9658], ["Si", 0.9624, 0.4922, 0.6986], ["Si", 0.7635, 0.117, 0.6919], ["O", 0.0419, 0.4823, 0.8553], ["O", 0.1824, 0.5106, 0.7515], ["O", 0.9881, 0.4958, 0.9627], ["O", 0.4163, 0.6834, 0.7797], ["O", 0.6973, 0.2137, 0.6787], ["O", 0.8274, 0.7617, 0.8485], ["O", 0.1944, 0.8296, 0.6297], ["O", 0.7643, 0.6741, 0.9031], ["O", 0.237, 0.3358, 0.963], ["O", 0.53, 0.346, 0.6742], ["Si", 0.4846, 0.6559, 0.9546], ["O", 0.0923, 0.1088, 0.8672], ["O", 0.3413, 0.1858, 0.6317], ["Si", 0.6333, 0.3207, 0.9317], ["O", 0.0564, 0.6757, 0.9186], ["O", 0.6645, 0.3216, 0.9659], ["O", 0.3375, 0.0902, 0.6832], ["O", 0.5054, 0.5251, 0.9679], ["O", 0.8478, 0.6832, 0.6301], ["O", 0.0022, 0.5024, 0.6264], ["Si", 0.0374, 0.8781, 0.7091], ["Si", 0.6818, 0.3498, 0.667], ["O", 0.197, 0.374, 0.8795], ["O", 0.4667, 0.6298, 0.9207], ["O", 0.8718, 0.2182, 0.6307], ["O", 0.6558, 0.9584, 0.6798], ["O", 0.4938, 0.6797, 0.674], ["O", 0.4705, 0.5108, 0.6299], ["O", 0.5874, 0.7335, 0.8728], ["O", 0.51, 0.8883, 0.9084], ["O", 0.5875, 0.3602, 0.8113], ["O", 0.9621, 0.016, 0.7664], ["Be", 0.4187, 0.5956, 0.6476], ["O", 0.5049, 0.3607, 0.929], ["Si", 0.9063, 0.0675, 0.9422], ["Si", 0.0127, 0.3722, 0.6425], ["Si", 0.4662, 0.7312, 0.8943], ["O", 0.0045, 0.6777, 0.8289], ["O", 0.8028, 0.9081, 0.9284], ["O", 0.8554, 0.4045, 0.8102], ["O", 0.0538, 0.4478, 0.9105], ["Si", 0.6937, 0.6634, 0.8708], ["O", 0.8843, 0.7714, 0.7924], ["Si", 0.685, 0.2897, 0.8027], ["O", 0.629, 0.1322, 0.8189], ["O", 0.3406, 0.6561, 0.9666], ["O", 0.8293, 0.1391, 0.9619], ["O", 0.0661, 0.6458, 0.7119]]}, "structure_after_r2scan": {"lattice_angstrom": [[9.228, 5.328, 0.0], [-9.228, 5.328, 0.0], [0.0, 0.0, 46.054]], "sites_fractional": [["Si", 1.0, 0.5035, 0.5919], ["Si", 0.1707, 0.8344, 0.5944], ["Si", 0.9987, 0.9952, 0.597], ["Si", 0.1652, 0.3386, 0.5945], ["Si", 0.3326, 0.6682, 0.5933], ["Si", 0.3354, 0.1713, 0.5966], ["Si", 0.4963, 0.5023, 0.5957], ["Si", 0.6651, 0.8343, 0.5951], ["Si", 0.4985, 0.9991, 0.595], ["Si", 0.6692, 0.3369, 0.5966], ["Si", 0.8347, 0.6683, 0.5947], ["Si", 0.8392, 0.1744, 0.5957], ["C", 0.1681, 0.6692, 0.5801], ["C", 0.3346, 0.0047, 0.5817], ["C", 0.1653, 0.1676, 0.5838], ["C", 0.3316, 0.5019, 0.5807], ["C", 0.4999, 0.8344, 0.5808], ["C", 0.5017, 0.3364, 0.5828], ["C", 0.6668, 0.6681, 0.5819], ["C", 0.8349, 0.0027, 0.5832], ["C", 0.6672, 0.1676, 0.5833], ["C", 0.8316, 0.5015, 0.5811], ["C", 0.003, 0.8341, 0.5815], ["C", 0.0003, 0.3358, 0.5794], ["Si", 0.1672, 0.6671, 0.5396], ["Si", 0.3335, 0.0012, 0.5406], ["Si", 0.166, 0.1664, 0.5413], ["Si", 0.3328, 0.5004, 0.5401], ["Si", 0.5, 0.8333, 0.5401], ["Si", 0.5006, 0.3339, 0.5411], ["Si", 0.6665, 0.6666, 0.5408], ["Si", 0.8339, 0.0007, 0.5411], ["Si", 0.6666, 0.1667, 0.5411], ["Si", 0.8322, 0.5, 0.5402], ["Si", 0.0008, 0.8336, 0.5405], ["Si", 0.0, 0.3333, 0.5396], ["C", 0.1667, 0.5, 0.5268], ["C", 0.3333, 0.8333, 0.5268], ["C", 0.1667, 1.0, 0.5268], ["C", 0.3333, 0.3333, 0.5268], ["C", 0.5, 0.6667, 0.5268], ["C", 0.5, 0.1667, 0.5268], ["C", 0.6667, 0.5, 0.5268], ["C", 0.8333, 0.8333, 0.5268], ["C", 0.6667, 1.0, 0.5268], ["C", 0.8333, 0.3333, 0.5268], ["C", 0.0, 0.6667, 0.5268], ["C", 0.0, 0.1667, 0.5268], ["Si", 0.1667, 0.5, 0.4857], ["Si", 0.3333, 0.8333, 0.4857], ["Si", 0.1667, 1.0, 0.4857], ["Si", 0.3333, 0.3333, 0.4857], ["Si", 0.5, 0.6667, 0.4857], ["Si", 0.5, 0.1667, 0.4857], ["Si", 0.6667, 0.5, 0.4857], ["Si", 0.8333, 0.8333, 0.4857], ["Si", 0.6667, 1.0, 0.4857], ["Si", 0.8333, 0.3333, 0.4857], ["Si", 0.0, 0.6667, 0.4857], ["Si", 0.0, 0.1667, 0.4857], ["C", 0.1667, 0.6667, 0.472], ["C", 0.3333, 0.0, 0.472], ["C", 0.1667, 0.1667, 0.472], ["C", 0.3333, 0.5, 0.472], ["C", 0.5, 0.8333, 0.472], ["C", 0.5, 0.3333, 0.472], ["C", 0.6667, 0.6667, 0.472], ["C", 0.8333, 0.0, 0.472], ["C", 0.6667, 0.1667, 0.472], ["C", 0.8333, 0.5, 0.472], ["C", 0.0, 0.8333, 0.472], ["C", 0.0, 0.3333, 0.472], ["Si", 0.1667, 0.6667, 0.431], ["Si", 0.3333, 0.0, 0.431], ["Si", 0.1667, 0.1667, 0.431], ["Si", 0.3333, 0.5, 0.431], ["Si", 0.5, 0.8333, 0.431], ["Si", 0.5, 0.3333, 0.431], ["Si", 0.6667, 0.6667, 0.431], ["Si", 0.8333, 0.0, 0.431], ["Si", 0.6667, 0.1667, 0.431], ["Si", 0.8333, 0.5, 0.431], ["Si", 0.0, 0.8333, 0.431], ["Si", 0.0, 0.3333, 0.431], ["C", 1.0, 0.5, 0.4175], ["C", 0.1667, 0.8333, 0.4175], ["C", 0.0, 0.0, 0.4175], ["C", 0.1667, 0.3333, 0.4175], ["C", 0.3333, 0.6667, 0.4175], ["C", 0.3333, 0.1667, 0.4175], ["C", 0.5, 0.5, 0.4175], ["C", 0.6667, 0.8333, 0.4175], ["C", 0.5, 1.0, 0.4175], ["C", 0.6667, 0.3333, 0.4175], ["C", 0.8333, 0.6667, 0.4175], ["C", 0.8333, 0.1667, 0.4175], ["Si", 1.0, 0.5, 0.3764], ["Si", 0.1667, 0.8333, 0.3764], ["Si", 0.0, 0.0, 0.3764], ["Si", 0.1667, 0.3333, 0.3764], ["Si", 0.3333, 0.6667, 0.3764], ["Si", 0.3333, 0.1667, 0.3764], ["Si", 0.5, 0.5, 0.3764], ["Si", 0.6667, 0.8333, 0.3764], ["Si", 0.5, 1.0, 0.3764], ["Si", 0.6667, 0.3333, 0.3764], ["Si", 0.8333, 0.6667, 0.3764], ["Si", 0.8333, 0.1667, 0.3764], ["C", 0.1667, 0.6667, 0.3627], ["C", 0.3333, 0.0, 0.3627], ["C", 0.1667, 0.1667, 0.3627], ["C", 0.3333, 0.5, 0.3627], ["C", 0.5, 0.8333, 0.3627], ["C", 0.5, 0.3333, 0.3627], ["C", 0.6667, 0.6667, 0.3627], ["C", 0.8333, 0.0, 0.3627], ["C", 0.6667, 0.1667, 0.3627], ["C", 0.8333, 0.5, 0.3627], ["C", 0.0, 0.8333, 0.3627], ["C", 0.0, 0.3333, 0.3627], ["H", 0.1667, 0.6667, 0.3394], ["H", 0.3333, 0.0, 0.3394], ["H", 0.1667, 0.1667, 0.3394], ["H", 0.3333, 0.5, 0.3394], ["H", 0.5, 0.8333, 0.3394], ["H", 0.5, 0.3333, 0.3394], ["H", 0.6667, 0.6667, 0.3394], ["H", 0.8333, 0.0, 0.3394], ["H", 0.6667, 0.1667, 0.3394], ["H", 0.8333, 0.5, 0.3394], ["H", 0.0, 0.8333, 0.3394], ["H", 0.0, 0.3333, 0.3394], ["Si", 0.9965, 0.4957, 0.998], ["Si", 0.1641, 0.8311, 0.0003], ["Si", 0.0007, 0.0041, 0.0006], ["Si", 0.182, 0.3318, 0.9976], ["Si", 0.3296, 0.6628, 0.0021], ["Si", 0.3334, 0.1615, 0.0014], ["Si", 0.5021, 0.5008, 0.0032], ["Si", 0.6582, 0.8266, 0.0019], ["Si", 0.4964, 0.9939, 0.9984], ["Si", 0.6654, 0.3298, 0.0004], ["Si", 0.8324, 0.6724, 0.9974], ["Si", 0.8318, 0.1594, 0.9979], ["C", 0.1619, 0.6624, 0.0131], ["C", 0.3331, 0.9958, 0.0135], ["C", 0.1689, 0.1652, 0.0143], ["C", 0.3334, 0.4982, 0.0152], ["C", 0.4955, 0.8318, 0.0148], ["C", 0.4999, 0.3312, 0.0141], ["C", 0.6694, 0.6666, 0.0148], ["C", 0.8292, 0.9952, 0.0135], ["C", 0.6665, 0.1621, 0.0124], ["C", 0.8326, 0.5017, 0.0118], ["C", 0.9989, 0.8345, 0.0127], ["C", 0.0041, 0.3296, 0.0099], ["Si", 0.1654, 0.6655, 0.0544], ["Si", 0.3335, 0.999, 0.0545], ["Si", 0.167, 0.1668, 0.0548], ["Si", 0.3324, 0.499, 0.0553], ["Si", 0.4992, 0.8337, 0.0551], ["Si", 0.5, 0.333, 0.055], ["Si", 0.6681, 0.6669, 0.0551], ["Si", 0.8322, 0.9991, 0.0545], ["Si", 0.6666, 0.165, 0.054], ["Si", 0.8334, 0.5012, 0.0537], ["Si", 0.9992, 0.8333, 0.0542], ["Si", 0.0013, 0.3325, 0.0532], ["C", 0.1667, 0.5, 0.0682], ["C", 0.3333, 0.8333, 0.0682], ["C", 0.1667, 1.0, 0.0682], ["C", 0.3333, 0.3333, 0.0682], ["C", 0.5, 0.6667, 0.0682], ["C", 0.5, 0.1667, 0.0682], ["C", 0.6667, 0.5, 0.0682], ["C", 0.8333, 0.8333, 0.0682], ["C", 0.6667, 1.0, 0.0682], ["C", 0.8333, 0.3333, 0.0682], ["C", 0.0, 0.6667, 0.0682], ["C", 0.0, 0.1667, 0.0682], ["Si", 0.1667, 0.5, 0.1093], ["Si", 0.3333, 0.8333, 0.1093], ["Si", 0.1667, 1.0, 0.1093], ["Si", 0.3333, 0.3333, 0.1093], ["Si", 0.5, 0.6667, 0.1093], ["Si", 0.5, 0.1667, 0.1093], ["Si", 0.6667, 0.5, 0.1093], ["Si", 0.8333, 0.8333, 0.1093], ["Si", 0.6667, 1.0, 0.1093], ["Si", 0.8333, 0.3333, 0.1093], ["Si", 0.0, 0.6667, 0.1093], ["Si", 0.0, 0.1667, 0.1093], ["C", 0.1667, 0.6667, 0.123], ["C", 0.3333, 0.0, 0.123], ["C", 0.1667, 0.1667, 0.123], ["C", 0.3333, 0.5, 0.123], ["C", 0.5, 0.8333, 0.123], ["C", 0.5, 0.3333, 0.123], ["C", 0.6667, 0.6667, 0.123], ["C", 0.8333, 0.0, 0.123], ["C", 0.6667, 0.1667, 0.123], ["C", 0.8333, 0.5, 0.123], ["C", 0.0, 0.8333, 0.123], ["C", 0.0, 0.3333, 0.123], ["Si", 0.1667, 0.6667, 0.164], ["Si", 0.3333, 0.0, 0.164], ["Si", 0.1667, 0.1667, 0.164], ["Si", 0.3333, 0.5, 0.164], ["Si", 0.5, 0.8333, 0.164], ["Si", 0.5, 0.3333, 0.164], ["Si", 0.6667, 0.6667, 0.164], ["Si", 0.8333, 0.0, 0.164], ["Si", 0.6667, 0.1667, 0.164], ["Si", 0.8333, 0.5, 0.164], ["Si", 0.0, 0.8333, 0.164], ["Si", 0.0, 0.3333, 0.164], ["C", 1.0, 0.5, 0.1776], ["C", 0.1667, 0.8333, 0.1776], ["C", 0.0, 0.0, 0.1776], ["C", 0.1667, 0.3333, 0.1776], ["C", 0.3333, 0.6667, 0.1776], ["C", 0.3333, 0.1667, 0.1776], ["C", 0.5, 0.5, 0.1776], ["C", 0.6667, 0.8333, 0.1776], ["C", 0.5, 1.0, 0.1776], ["C", 0.6667, 0.3333, 0.1776], ["C", 0.8333, 0.6667, 0.1776], ["C", 0.8333, 0.1667, 0.1776], ["Si", 1.0, 0.5, 0.2187], ["Si", 0.1667, 0.8333, 0.2187], ["Si", 0.0, 0.0, 0.2187], ["Si", 0.1667, 0.3333, 0.2187], ["Si", 0.3333, 0.6667, 0.2187], ["Si", 0.3333, 0.1667, 0.2187], ["Si", 0.5, 0.5, 0.2187], ["Si", 0.6667, 0.8333, 0.2187], ["Si", 0.5, 1.0, 0.2187], ["Si", 0.6667, 0.3333, 0.2187], ["Si", 0.8333, 0.6667, 0.2187], ["Si", 0.8333, 0.1667, 0.2187], ["C", 0.1667, 0.6667, 0.2324], ["C", 0.3333, 0.0, 0.2324], ["C", 0.1667, 0.1667, 0.2324], ["C", 0.3333, 0.5, 0.2324], ["C", 0.5, 0.8333, 0.2324], ["C", 0.5, 0.3333, 0.2324], ["C", 0.6667, 0.6667, 0.2324], ["C", 0.8333, 0.0, 0.2324], ["C", 0.6667, 0.1667, 0.2324], ["C", 0.8333, 0.5, 0.2324], ["C", 0.0, 0.8333, 0.2324], ["C", 0.0, 0.3333, 0.2324], ["H", 0.1667, 0.6667, 0.2556], ["H", 0.3333, 0.0, 0.2556], ["H", 0.1667, 0.1667, 0.2556], ["H", 0.3333, 0.5, 0.2556], ["H", 0.5, 0.8333, 0.2556], ["H", 0.5, 0.3333, 0.2556], ["H", 0.6667, 0.6667, 0.2556], ["H", 0.8333, 0.0, 0.2556], ["H", 0.6667, 0.1667, 0.2556], ["H", 0.8333, 0.5, 0.2556], ["H", 0.0, 0.8333, 0.2556], ["H", 0.0, 0.3333, 0.2556], ["Si", 0.1378, 0.8302, 0.9309], ["O", 0.0186, 0.8047, 0.6765], ["O", 0.2277, 0.2464, 0.6763], ["Si", 0.6127, 0.0796, 0.749], ["Si", 0.1237, 0.2033, 0.8949], ["Si", 0.6443, 0.9774, 0.809], ["O", 0.6198, 0.7964, 0.9672], ["O", 0.7867, 0.8034, 0.6735], ["O", 0.9658, 0.2465, 0.7725], ["O", 0.1147, 0.2716, 0.7247], ["Si", 0.0033, 0.5118, 0.8248], ["O", 0.2416, 0.1973, 0.9155], ["O", 0.5904, 0.477, 0.8621], ["O", 0.1446, 0.5494, 0.8053], ["O", 0.9848, 0.1625, 0.9153], ["O", 0.1561, 0.8246, 0.9655], ["O", 0.3355, 0.2305, 0.8393], ["Si", 0.2404, 0.6183, 0.7763], ["O", 0.8163, 0.4719, 0.6837], ["O", 0.0219, 0.879, 0.9222], ["Si", 0.8547, 0.8223, 0.7637], ["Si", 0.4868, 0.3896, 0.8335], ["O", 0.9883, 0.9626, 0.6325], ["Si", 0.9629, 0.1142, 0.7901], ["O", 0.7927, 0.4209, 0.9189], ["O", 0.3403, 0.8421, 0.6799], ["Be", 0.476, 0.6543, 0.8118], ["Si", 0.8488, 0.779, 0.9293], ["O", 0.7379, 0.0931, 0.7274], ["O", 0.6874, 0.7716, 0.7598], ["Si", 0.9126, 0.8134, 0.6525], ["O", 0.5884, 0.9512, 0.7728], ["O", 0.1936, 0.8895, 0.7218], ["Be", 0.5585, 0.7834, 0.7674], ["O", 0.4757, 0.9714, 0.6305], ["Si", 0.3351, 0.8318, 0.6449], ["O", 0.8163, 0.0363, 0.8092], ["O", 0.5712, 0.1518, 0.9183], ["O", 0.0347, 0.4216, 0.6756], ["O", 0.2984, 0.6422, 0.8808], ["O", 0.0939, 0.9388, 0.8283], ["Si", 0.0411, 0.3424, 0.7441], ["Si", 0.1485, 0.4845, 0.8816], ["O", 0.3363, 0.6819, 0.6311], ["O", 0.0044, 0.0341, 0.9658], ["O", 0.2987, 0.9318, 0.9185], ["O", 0.9197, 0.7772, 0.7354], ["Be", 0.1499, 0.7336, 0.7363], ["O", 0.1006, 0.1753, 0.8115], ["O", 0.2267, 0.7502, 0.7639], ["O", 0.5577, 0.8182, 0.8212], ["O", 0.4843, 0.976, 0.9628], ["O", 0.8298, 0.6959, 0.9613], ["Si", 0.3361, 0.2761, 0.9437], ["Si", 0.0808, 0.1734, 0.6967], ["O", 0.9218, 0.3642, 0.726], ["Si", 0.3584, 0.2185, 0.6661], ["O", 0.0524, 0.0194, 0.7069], ["O", 0.4572, 0.5084, 0.819], ["O", 0.4703, 0.0211, 0.7279], ["Si", 0.3468, 0.9622, 0.7032], ["Si", 0.9484, 0.7775, 0.8255], ["O", 0.153, 0.3611, 0.63], ["O", 0.684, 0.3436, 0.6319], ["O", 0.6522, 0.2204, 0.7689], ["Si", 0.6416, 0.8073, 0.6654], ["O", 0.925, 0.1455, 0.6837], ["Si", 0.4658, 0.9843, 0.9276], ["O", 0.6551, 0.8329, 0.6301], ["Si", 0.9634, 0.5002, 0.9283], ["Si", 0.1611, 0.1116, 0.8366], ["O", 0.3378, 0.1584, 0.966], ["Si", 0.9581, 0.4785, 0.6994], ["Si", 0.7591, 0.1046, 0.6922], ["O", 0.0379, 0.465, 0.8558], ["O", 0.1786, 0.494, 0.7519], ["O", 0.9843, 0.4902, 0.9628], ["O", 0.4105, 0.6638, 0.7804], ["O", 0.6943, 0.2024, 0.6789], ["O", 0.8193, 0.7424, 0.8488], ["O", 0.1935, 0.8259, 0.6299], ["O", 0.7578, 0.6637, 0.904], ["O", 0.2356, 0.3313, 0.9631], ["O", 0.5266, 0.3342, 0.6747], ["Si", 0.4815, 0.6501, 0.9547], ["O", 0.0845, 0.095, 0.8679], ["O", 0.34, 0.1765, 0.632], ["Si", 0.6296, 0.3135, 0.9317], ["O", 0.0535, 0.6675, 0.9184], ["O", 0.6601, 0.3159, 0.9659], ["O", 0.3366, 0.0785, 0.6837], ["O", 0.5031, 0.5201, 0.9679], ["O", 0.8471, 0.6776, 0.6301], ["O", 0.0033, 0.4988, 0.627], ["Si", 0.0332, 0.8626, 0.7096], ["Si", 0.6789, 0.3392, 0.6673], ["O", 0.1953, 0.3625, 0.8802], ["O", 0.4609, 0.6207, 0.9209], ["O", 0.8716, 0.2134, 0.6308], ["O", 0.6493, 0.9464, 0.6803], ["O", 0.4926, 0.6694, 0.6739], ["O", 0.4691, 0.5046, 0.6298], ["O", 0.5833, 0.7223, 0.8732], ["O", 0.505, 0.8787, 0.9085], ["O", 0.5839, 0.3403, 0.8136], ["O", 0.9575, 0.9978, 0.7669], ["Be", 0.4164, 0.5888, 0.6474], ["O", 0.501, 0.3535, 0.9288], ["Si", 0.9028, 0.0603, 0.9426], ["Si", 0.0117, 0.3666, 0.6426], ["Si", 0.4621, 0.7216, 0.8944], ["O", 0.996, 0.6571, 0.8298], ["O", 0.7992, 0.9009, 0.9288], ["O", 0.8503, 0.383, 0.8111], ["O", 0.0538, 0.4404, 0.9112], ["Si", 0.6867, 0.6487, 0.8716], ["O", 0.8818, 0.7541, 0.7929], ["Si", 0.6797, 0.2693, 0.8039], ["O", 0.6239, 0.1113, 0.8198], ["O", 0.3382, 0.6515, 0.9667], ["O", 0.8272, 0.1336, 0.9621], ["O", 0.0616, 0.632, 0.7127]]}, "definitions": "The barrier for holes is the channel's valence edge less the insulator's, and that for electrons is the insulator's conduction edge less the channel's. By our own rule, the glass's valence edge passes over one filled level for every 20 anions, which in oxides usually puts it 0.2 to 0.7 eV under the highest, and with nitrogen can put it further. Its conduction edge passes over up to as many empty levels that are spread over fewer than ten atoms.", "run_times": ["r²SCAN and HSE06 on the channel's crystal (8 atoms): 8 s on 16 vCPUs (Intel Xeon).", "melt, quench and vibrations of the glass with PET-MAD, 6 runs (116 atoms): 2,391 to 2,605 s each on 4 vCPUs (AMD EPYC).", "r²SCAN relaxation of the glass in the DFT code, 6 runs (116 atoms): 122 to 390 s each on 16 vCPUs (AMD EPYC, Intel Xeon).", "levels of the glass in the DFT code, once with HSE06 and twice with dielectric-dependent PBE0, 6 runs (116 atoms): 245 to 318 s each on 16 vCPUs (AMD EPYC, Intel Xeon).", "melt and quench of the insulator on the channel with PET-MAD, 10 runs (290 atoms): 1,322 to 1,901 s each on 16 vCPUs (AMD EPYC).", "r²SCAN relaxation of the stack in the DFT code, 10 runs (386 atoms): 154 to 470 s each on 16 vCPUs (Intel Xeon)."]}